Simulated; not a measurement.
{"formula": "SrPdZnGa", "space_group": "R3m", "property": "orbital make-up of the electronic states", "method": {"name": "r²SCAN, with Löwdin's projections of the states", "program": "our DFT code", "known_error": "In our tests on 61 crystals, our DFT code and VASP agreed within 0.05 eV on a centre and 1 point on a share nine times in ten, but another choice of orbitals often changes a share by 10 to 60% of itself, and typically moves a centre by 0.1 eV, or by 0.3 for an early metal's d and 0.7 for a metal's p."}, "notes": ["Our DFT code projects the states on free atoms' orbitals, made orthogonal by Löwdin's method, and our own script averages over energy, so counts and shares are approximate.", "A shell's centre is the mean energy of the middle 80% of its filled states, over all its element's atoms, and its marks are the means around their 10% and 90% points. Its count includes its share of the bonds, so a formally empty shell has one too.", "In our tests against measurement (in arXiv:1505.05245 and arXiv:2007.11150), r²SCAN put the d states of Zn and Cd 1.6 to 3.2 eV too high.", "Energies are from the Fermi level, and states are counted down to −12 eV, or −17 for Zn 3d, Ga 4s and Ga 4p. A shell may have gaps between its marks, so its centre is a mean and needn't be a level. Weight in a distant band can pull a mark far out, and the centre too.", "Densities of states are of both spins, and are converged to about 5%, except beside narrow peaks and in dips. Those at the Fermi level are averaged over about 0.1 eV, so beside a steep edge they take in its tail.", "The rest of the states lies in shells that aren't named, such as most elements' outer s, or in no orbital, as between the atoms. Most metals' empty p shells aren't projected on, so their neighbours' counts and shares take in part of that weight.", "The empty d shell of Sr is projected on for the shares, and not for the counts.", "The d shell of Sr is wide enough to take in part of the neighbours' states, so its weight at the Fermi level can be too high."], "values": {"filled_shells": {"Pd 4d": {"electrons_per_atom": 9.5, "centre_eV": -3.16, "lower_mark_eV": -4.6, "upper_mark_eV": -2.1}, "Zn 3d": {"electrons_per_atom": 10.0, "centre_eV": -7.34, "lower_mark_eV": -7.6, "upper_mark_eV": -6.9}, "Ga 4s": {"electrons_per_atom": 1.5, "centre_eV": -6.13, "lower_mark_eV": -8.3, "upper_mark_eV": -1.5}, "Ga 4p": {"electrons_per_atom": 3.0, "centre_eV": -2.11, "lower_mark_eV": -5.5, "upper_mark_eV": -0.2}}, "states_at_the_fermi_level_per_eV_per_atom": 0.46, "mean_states_per_eV_per_atom_in_ranges_from_the_fermi_level": {"−1.5 to 0 eV": 0.46, "−0.3 to 0 eV": 0.64, "0 to 0.3 eV": 0.25, "0 to 1.5 eV": 0.42}, "shares_at_the_fermi_level_percent": {"Ga 4p": 51, "Sr 4d": 22, "Pd 4d": 10, "Ga 4s": 2, "Zn 3d": 1, "the rest": 14}, "states_at_the_fermi_level_per_eV_per_atom_of_its_element": {"Sr 4d": 0.41, "Pd 4d": 0.19, "Zn 3d": 0.012, "Ga 4s": 0.034, "Ga 4p": 0.92}}, "structure": {"cell": {"a": 4.385, "c": 16.42}, "sites": [["Sr", "3a", 0, 0, 0], ["Pd", "3a", 0, 0, 0.1906], ["Zn", "3a", 0, 0, 0.5205], ["Ga", "3a", 0, 0, 0.8046]], "relaxed_in": "r²SCAN", "starting_structure": "a calculated one from the Alexandria database"}, "ground_state": {"method": "r²SCAN", "program": "our DFT code", "energy_above_hull_meV_per_atom": 51, "magnetic_order": "none"}, "notes_on_the_results": {"notes": ["Within 1.5 eV of the Fermi level the density of states, per eV and atom and averaged over about 0.1 eV, is highest (0.76) at +0.80 eV. It stays above half of that from +0.53 to +1.18 eV. Within 1.5 eV of the Fermi level it is lowest (0.21) at +0.25 eV."]}, "run_times": {"this_property": ["Our DFT code, r²SCAN single point with density of states, 2 runs (4 atoms, 10×10×10 k-mesh, 18×18×18 k-mesh for the density of states): 19 to 23 s each on 16 vCPUs (AMD EPYC).", "Of these, the runs added for the analysis of the shells (methods run: r²SCAN) used 5.1 vCPU-minutes.", "Of these, the runs added for the analysis of the Fermi level (methods run: r²SCAN) used 6.1 vCPU-minutes.", "A calculation may also rest on runs that weren't added for it."]}}